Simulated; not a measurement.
{"formula": "Sr2CaBi2", "space_group": "P-3m1", "property": "spin–orbit splittings at the band edges", "method": {"name": "r²SCAN with spin–orbit coupling", "program": "dft", "known_error": "In our tests on 11 semiconductors with no atom heavier than tellurium, r²SCAN's split-off energies were typically 5% under the measured ones (in Carrier and Wei, arXiv:cond-mat/0403409), while its gaps are usually too narrow, and its spin splittings have had only one test against measurement (Sakano et al., arXiv:1205.3005)."}, "notes": ["The bands, and so the gap, were made self-consistent with spin–orbit coupling, with no atom moved.", "The crystal has an inversion, which with time reversal keeps every level twofold, so no band's spins are split.", "The remaining notes are on the crystal's structure and ground state.", "The ground state's two gaps alone don't show whether spin–orbit coupling has inverted the bands.", "Without spin–orbit coupling, the gap in r²SCAN+rVV10 of a compound of Pb, Bi or Po can be far wider than the real one, as it is in PbTe and Bi₂Te₃.", "With spin–orbit coupling a gap in r²SCAN+rVV10 is usually too narrow, unless the bands are inverted, so it needn't be nearer the real one than the gap without."], "caution": "Some of these results are doubtful; see the notes after them.", "values": {"r²SCAN_gap_without_the_coupling_eV": 0.56, "r²SCAN_gap_with_the_coupling_eV": 0.4, "valence_top_at": "Γ", "conduction_bottom_at": "Γ", "valence_spin_splitting_meV": 0, "valence_spin_splitting_coefficient_α_eV_Å": 0, "conduction_spin_splitting_meV": 0, "conduction_spin_splitting_coefficient_α_eV_Å": 0}, "structure": {"cell": {"a": 5.554, "c": 7.14}, "sites": [["Sr", "2d", "1/3", "2/3", 0.3107], ["Ca", "1a", 0, 0, 0], ["Bi", "2d", "1/3", "2/3", 0.7955]], "relaxed_in": "r²SCAN+rVV10", "starting_structure": "a guess, made by putting other elements into another crystal's structure, and relaxing or resizing it with learned potentials"}, "ground_state": {"method": "r²SCAN+rVV10", "program": "dft", "energy_above_hull_meV_per_atom": 64, "magnetic_order": "none"}, "notes_on_the_results": {"notes": ["In so narrow a gap the coupling may have inverted the bands, which this calculation doesn't check.", "Without the coupling, the valence edge at Γ has three levels within 1.19 eV. With it, the second pair of levels there lies 969 meV lower than the first, and the third 1.69 eV lower. The closest fit to one threefold level has a split-off energy of 893 meV. That doesn't count as a value, since levels so far apart may be unrelated, and fit by chance.", "Without the coupling, the conduction edge isn't a threefold level that lies clear of the other bands, so it gets no split-off energy."]}, "run_times": {"this_property": ["r²SCAN single point, 2 runs (5 atoms): 6 s (4×4×4 k-mesh) and 8 s (288 k-points) on 4 vCPUs (AMD EPYC).", "r²SCAN single point with band energies, 2 runs (5 atoms, 144 k-points): 9 s (bands at 4 k-points) and 19 s (bands at 104 k-points) on 4 vCPUs (AMD EPYC).", "r²SCAN+SOC single point with band energies (5 atoms, 100 k-points, with a search for the band edges over many further k-points): 8 s on 16 vCPUs (AMD EPYC).", "Together these used 4.9 vCPU-minutes."]}}